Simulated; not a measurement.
{"material": "amorphous SiO₂/largely crystalline HfO₂ with an oxide layer of 75% Sc and 25% Al", "family": "dipole layers between amorphous silica and largely crystalline hafnia", "design": {"dopant": "Sc", "codopant": "Al", "share": 25}, "added_cations_1e14_per_cm2": {"Al": 1.81, "Sc": 5.44}, "method": "Learned potentials made this structure. NEP89 quenched the two films, and PET-MAD relaxed them, and then, with every mass set to 25 u, melted the middle of the stack at 5000 K, held it at 3200 K for 4.5 ps, cooled it to 1400 K in 9 ps and then to 100 K, and relaxed it. r²SCAN at 500 eV (PAW, Γ point, dipole correction) then relaxed it for up to 12 steps, towards 0.12 eV/Å. Atoms tagged 0 stayed where the potentials put them, and those tagged 2 moved as one body. The undoped stacks' and crystalline oxides' values were calculated beforehand in the DFT code, with the same PAW files. A threshold shift is the vacuum step of a blank, which is the same stack with a layer of HfO₂, less this stack's.", "check_against_measurements": "This method missed its check: for six elements, differences between mean shifts were 0.32 V off, where 0.25 was allowed and predicting no change gives 0.44. That supports a large change's direction, and not its size. The other quantities are unchecked. Measured with Al alone, in other stacks: +40 mV for each 10¹⁴/cm² (Suarez-Segovia et al., IEEE Electron Device Letters), and +0.12 V for 0.56 nm of its oxide (Zheng et al., IEEE Transactions on Electron Devices, 2022). Measured with Sc alone, in other stacks: −0.05 V for a whole film of its oxide, with fixed charge taken out (Adachi et al., ECS Transactions 11(4), 157, 2007).", "limits": "There is no silicon channel, gate metal or fixed charge, and the layer was put at the interface by hand. The potentials have no explicit long-range electrostatics. PET-MAD's energies favour large dipoles more than r²SCAN's do, so it probably exaggerates differences between layers. The slab's free faces can set its gap. The melt's height is fixed by an assumed volume for each oxide, which the added thickness mostly repeats.", "note": "This is one small glass. Its step scatters from glass to glass by 0.6 to 1.2 V, depending on the layer, so only the mean of many is a prediction. A state's shares are as the DFT code divides it among the atoms, and another division would give other shares.", "zero_of_the_shifts": "The blank only adds HfO₂ to HfO₂, which should shift nothing, yet its vacuum step lies 0.26 ± 0.05 V from that of the stack with no layer, for an unknown cause. So the zero of these shifts is unsure by about that much, and those from the blank were mostly more negative than the measured ones. This layer's mean shift is negative from the blank and positive from the stack with no layer, so the calculation doesn't show which way it moves a threshold.", "threshold_shift_of_all_cells_V": {"mean": -0.063, "standard_error": 0.067, "cells": 127, "mean_from_the_stack_with_no_layer": 0.198}, "r2SCAN": {"vacuum_step_hafnia_less_silica_eV": -0.417, "slab_gap_eV": 4.329, "highest_filled_state_shares": {"O": 0.96, "Si": 0.0, "Hf": 0.04, "Al": 0.0, "Sc": 0.0}, "lowest_empty_state_shares": {"O": 0.4, "Si": 0.0, "Hf": 0.49, "Al": 0.0, "Sc": 0.11}, "threshold_shift_V": -0.934, "largest_force_left_eV_per_angstrom": 0.118, "dopants": {"Al": {"effective_coordination_number": 3.98, "oxygen_bond_angstrom": 1.76, "share_of_its_oxygens_on_Si": 0.14, "share_of_its_oxygens_on_Hf": 0.86}, "Sc": {"effective_coordination_number": 4.9, "oxygen_bond_angstrom": 2.082, "share_of_its_oxygens_on_Si": 0.09, "share_of_its_oxygens_on_Hf": 0.86}}, "Si_O_Si_bridges": 46, "oxygens_on_one_Si": 4, "O_O_bonds": 0}, "structure_from_the_learned_potentials": {"cell_angstrom": [10.5, 10.5, 28.0], "elements": "O O O O Si O O Si O Si O Si O O O O O Si Si O O Si Si Si O Si O O O Si O O O Si Si O O O Si O Si O O Si O Si O O Si O O O O O Si O O O O O O Si O Si Si O O O Si O O Si O O Hf O O O O O Hf O Hf Hf O O O Hf Hf O Hf Hf O O Hf Hf O O O O O O O O O Hf O O Hf Hf O O O O O O O Hf O O O Hf Hf Hf O Hf Hf O O O Hf O O O Hf O O O Hf O Hf O Hf O Al O O O Sc O O Sc Al Sc Sc O Sc O O O Sc O O O", "tags": "11101010110011101010101001111111010100000111000000000001100111001111000111221212221211212222211111112212122121221211212111211122221221122111212211111111111111111111", "positions_angstrom": [[3.415, 2.947, 14.612], [7.777, 8.387, 9.523], [9.853, 2.056, 12.07], [5.884, 2.443, 5.308], [0.853, 1.552, 12.475], [0.564, 1.267, 5.223], [5.794, 10.213, 15.267], [8.22, 1.629, 8.108], [8.695, 6.111, 9.353], [3.551, 5.386, 10.342], [4.979, 0.571, 7.073], [3.121, 4.092, 7.491], [9.612, 9.116, 17.049], [0.467, 9.486, 9.239], [9.111, 4.08, 10.82], [8.508, 2.124, 5.068], [8.102, 8.422, 12.272], [9.2, 8.319, 5.685], [1.543, 8.416, 8.791], [8.0, 7.351, 5.079], [5.702, 1.024, 9.599], [5.835, 0.018, 8.326], [7.934, 9.225, 10.914], [1.862, 1.843, 8.585], [3.276, 1.653, 5.439], [4.322, 7.889, 8.847], [8.537, 2.011, 9.59], [3.101, 4.944, 8.863], [10.197, 6.269, 11.601], [1.167, 6.852, 11.338], [7.631, 5.769, 11.99], [1.254, 7.127, 9.73], [7.012, 6.582, 7.356], [8.828, 5.65, 10.939], [3.934, 6.487, 5.978], [3.055, 8.836, 9.176], [9.583, 1.3, 7.305], [5.411, 6.386, 5.283], [4.66, 1.943, 6.258], [0.157, 7.94, 5.036], [6.974, 6.236, 5.755], [1.074, 0.197, 11.599], [3.076, 1.993, 9.653], [8.666, 2.591, 11.084], [1.915, 0.639, 7.494], [9.534, 1.0, 5.701], [1.792, 3.168, 7.623], [2.84, 7.321, 5.118], [8.152, 7.243, 8.316], [7.395, 0.229, 7.92], [2.162, 9.77, 5.233], [4.149, 7.168, 7.419], [7.429, 4.682, 5.437], [3.195, 5.057, 6.203], [1.643, 8.293, 5.616], [4.593, 1.571, 11.821], [4.442, 6.742, 10.042], [9.048, 9.944, 5.434], [7.467, 2.858, 7.35], [9.113, 10.32, 10.698], [4.137, 4.021, 11.043], [6.036, 1.166, 11.177], [4.41, 3.12, 7.347], [1.981, 0.748, 5.848], [3.465, 2.522, 11.136], [0.566, 1.545, 9.521], [5.495, 8.988, 8.685], [2.09, 2.644, 12.064], [7.337, 3.072, 5.742], [9.196, 7.953, 7.288], [1.437, 8.235, 7.212], [0.144, 0.145, 10.266], [4.607, 5.172, 13.974], [2.331, 3.516, 17.42], [2.219, 0.514, 22.536], [0.466, 6.912, 22.96], [5.77, 7.524, 13.936], [2.222, 9.76, 20.952], [7.381, 2.953, 19.265], [5.72, 9.768, 20.948], [9.218, 0.515, 22.534], [5.719, 7.241, 21.149], [9.312, 2.278, 18.444], [5.719, 0.518, 22.533], [6.597, 10.156, 11.592], [4.208, 6.644, 19.248], [5.719, 1.991, 21.143], [4.361, 6.782, 15.239], [7.47, 8.354, 21.432], [7.47, 4.472, 22.905], [5.719, 5.767, 22.537], [0.47, 3.1, 21.434], [3.97, 4.471, 22.909], [8.166, 7.783, 14.771], [6.929, 9.151, 13.85], [0.9, 7.875, 17.386], [2.629, 8.784, 17.548], [0.13, 0.608, 18.927], [2.36, 5.67, 11.479], [0.082, 8.093, 19.24], [0.469, 4.47, 22.905], [9.22, 7.236, 21.139], [7.837, 0.644, 18.329], [7.472, 6.914, 22.959], [2.437, 6.383, 14.6], [7.47, 3.104, 21.431], [2.219, 7.233, 21.146], [7.595, 8.31, 19.294], [3.968, 8.352, 21.436], [9.146, 9.718, 18.854], [7.469, 9.722, 22.907], [0.468, 9.72, 22.903], [9.274, 4.345, 18.106], [2.219, 1.983, 21.144], [5.237, 7.943, 16.792], [0.558, 3.093, 19.391], [3.967, 6.913, 22.964], [5.882, 7.371, 18.56], [9.22, 1.986, 21.145], [8.426, 10.326, 14.77], [1.826, 6.018, 17.78], [1.782, 2.228, 15.528], [3.968, 3.104, 21.434], [4.038, 9.776, 16.59], [9.948, 6.421, 17.128], [1.893, 1.832, 18.575], [2.219, 5.764, 22.538], [5.718, 4.519, 20.95], [3.968, 1.663, 22.96], [3.97, 9.721, 22.909], [3.404, 4.996, 18.385], [7.468, 1.665, 22.958], [9.217, 9.764, 20.949], [3.968, 2.778, 19.252], [5.753, 1.691, 18.822], [9.22, 4.513, 20.948], [0.469, 1.661, 22.963], [7.134, 5.888, 18.368], [7.192, 1.231, 15.736], [8.438, 2.552, 16.595], [9.219, 5.766, 22.532], [3.401, 8.682, 14.865], [0.47, 8.349, 21.431], [2.221, 4.512, 20.953], [9.402, 8.907, 15.337], [1.059, 4.081, 15.004], [5.849, 2.545, 16.998], [0.984, 1.223, 14.021], [0.505, 4.615, 16.919], [0.386, 2.213, 17.031], [6.511, 2.318, 14.373], [7.27, 6.139, 13.884], [1.912, 8.025, 14.133], [2.634, 4.593, 13.695], [7.366, 4.188, 17.234], [5.067, 10.469, 18.199], [5.25, 3.634, 15.138], [7.168, 2.24, 11.63], [0.586, 8.415, 15.193], [4.486, 5.254, 16.756], [9.086, 6.2, 18.936], [6.949, 4.927, 15.427], [1.538, 7.961, 12.421], [2.769, 0.93, 16.824]]}, "structure_after_r2SCAN": {"cell_angstrom": [10.5, 10.5, 28.0], "elements": "O O O O Si O O Si O Si O Si O O O O O Si Si O O Si Si Si O Si O O O Si O O O Si Si O O O Si O Si O O Si O Si O O Si O O O O O Si O O O O O O Si O Si Si O O O Si O O Si O O Hf O O O O O Hf O Hf Hf O O O Hf Hf O Hf Hf O O Hf Hf O O O O O O O O O Hf O O Hf Hf O O O O O O O Hf O O O Hf Hf Hf O Hf Hf O O O Hf O O O Hf O O O Hf O Hf O Hf O Al O O O Sc O O Sc Al Sc Sc O Sc O O O Sc O O O", "tags": "11101010110011101010101001111111010100000111000000000001100111001111000111221212221211212222211111112212122121221211212111211122221221122111212211111111111111111111", "positions_angstrom": [[3.501, 3.106, 14.336], [7.753, 8.365, 9.496], [9.836, 2.037, 12.054], [5.884, 2.443, 5.308], [0.848, 1.554, 12.423], [0.564, 1.267, 5.223], [5.906, 10.458, 15.039], [8.22, 1.629, 8.108], [8.771, 6.101, 9.285], [3.611, 5.362, 10.316], [4.979, 0.571, 7.073], [3.121, 4.092, 7.491], [9.86, 9.448, 16.707], [0.482, 9.445, 9.255], [9.191, 4.088, 10.825], [8.508, 2.124, 5.068], [8.219, 8.441, 12.202], [9.2, 8.319, 5.685], [1.551, 8.383, 8.784], [8.0, 7.351, 5.079], [5.708, 1.034, 9.581], [5.835, 0.018, 8.326], [7.967, 9.224, 10.86], [1.862, 1.843, 8.585], [3.276, 1.653, 5.439], [4.336, 7.872, 8.853], [8.56, 2.075, 9.557], [3.125, 4.947, 8.847], [10.234, 6.291, 11.566], [1.198, 6.837, 11.216], [7.649, 5.827, 11.846], [1.234, 7.028, 9.6], [7.012, 6.582, 7.356], [8.881, 5.655, 10.869], [3.934, 6.487, 5.978], [3.054, 8.788, 9.208], [9.583, 1.3, 7.305], [5.411, 6.386, 5.283], [4.66, 1.943, 6.258], [0.157, 7.94, 5.036], [6.974, 6.236, 5.755], [1.04, 0.177, 11.576], [3.102, 1.965, 9.619], [8.679, 2.614, 11.063], [1.915, 0.639, 7.494], [9.534, 1.0, 5.701], [1.792, 3.168, 7.623], [2.84, 7.321, 5.118], [8.152, 7.243, 8.316], [7.395, 0.229, 7.92], [2.162, 9.77, 5.233], [4.149, 7.168, 7.419], [7.429, 4.682, 5.437], [3.195, 5.057, 6.203], [1.643, 8.293, 5.616], [4.592, 1.537, 11.794], [4.503, 6.714, 10.027], [9.048, 9.944, 5.434], [7.467, 2.858, 7.35], [9.085, 10.358, 10.582], [4.169, 3.988, 11.006], [6.045, 1.173, 11.156], [4.41, 3.12, 7.347], [1.981, 0.748, 5.848], [3.471, 2.499, 11.109], [0.565, 1.54, 9.503], [5.485, 8.993, 8.683], [2.062, 2.626, 11.948], [7.337, 3.072, 5.742], [9.196, 7.953, 7.288], [1.437, 8.235, 7.212], [0.14, 0.137, 10.232], [4.598, 5.358, 13.71], [2.451, 3.698, 17.105], [2.332, 0.72, 22.172], [0.579, 7.119, 22.596], [5.937, 7.64, 13.715], [2.335, 9.967, 20.588], [7.47, 3.141, 18.92], [5.833, 9.974, 20.584], [9.331, 0.721, 22.17], [5.832, 7.447, 20.785], [9.422, 2.523, 18.123], [5.832, 0.724, 22.169], [6.631, 10.157, 11.549], [4.296, 6.886, 18.909], [5.832, 2.197, 20.779], [4.474, 6.948, 14.976], [7.583, 8.561, 21.068], [7.583, 4.678, 22.541], [5.832, 5.973, 22.173], [0.584, 3.306, 21.07], [4.083, 4.678, 22.545], [8.275, 8.069, 14.705], [6.982, 9.326, 13.724], [1.001, 8.049, 17.004], [2.786, 8.84, 17.115], [0.242, 0.856, 18.674], [2.379, 5.648, 11.399], [0.191, 8.307, 18.868], [0.582, 4.676, 22.541], [9.333, 7.442, 20.775], [7.958, 0.861, 17.908], [7.585, 7.121, 22.595], [2.503, 6.602, 14.456], [7.583, 3.311, 21.067], [2.332, 7.439, 20.782], [7.741, 8.539, 18.928], [4.081, 8.559, 21.072], [9.282, 9.952, 18.496], [7.582, 9.929, 22.543], [0.581, 9.926, 22.539], [9.354, 4.588, 17.82], [2.332, 2.19, 20.78], [5.385, 8.151, 16.468], [0.675, 3.355, 19.041], [4.08, 7.119, 22.6], [5.989, 7.62, 18.251], [9.333, 2.192, 20.78], [8.538, 10.592, 14.45], [1.869, 6.182, 17.547], [1.912, 2.403, 15.313], [4.082, 3.31, 21.07], [4.154, 9.962, 16.267], [10.039, 6.635, 16.753], [2.007, 2.035, 18.32], [2.332, 5.97, 22.174], [5.832, 4.725, 20.586], [4.081, 1.87, 22.596], [4.083, 9.928, 22.545], [3.468, 5.209, 18.115], [7.581, 1.871, 22.594], [9.33, 9.97, 20.585], [4.073, 2.946, 18.923], [5.858, 1.855, 18.498], [9.333, 4.719, 20.584], [0.582, 1.868, 22.599], [7.228, 6.131, 18.073], [7.343, 1.48, 15.463], [8.543, 2.854, 16.267], [9.332, 5.972, 22.167], [3.58, 8.906, 14.479], [0.583, 8.556, 21.067], [2.334, 4.718, 20.589], [9.565, 9.229, 15.014], [1.115, 4.225, 14.734], [5.941, 2.748, 16.701], [1.037, 1.244, 13.96], [0.588, 4.793, 16.654], [0.466, 2.427, 16.748], [6.605, 2.542, 14.11], [7.543, 6.404, 13.728], [2.065, 8.224, 13.851], [2.663, 4.795, 13.519], [7.42, 4.419, 16.976], [5.186, 10.615, 17.891], [5.325, 3.834, 14.849], [7.168, 2.257, 11.56], [0.705, 8.643, 14.834], [4.566, 5.442, 16.484], [9.19, 6.464, 18.596], [6.99, 5.182, 15.166], [1.658, 8.023, 12.154], [2.858, 1.081, 16.604]]}, "run_times": ["melt and quench of 2 cells with the learned potential PET-MAD, 64 runs (164 atoms): 2,057 to 5,938 s each on 4 vCPUs (AMD EPYC, Intel Xeon).", "r²SCAN relaxation, 128 runs (164 atoms): 103 to 852 s each on 16 vCPUs (AMD EPYC, Intel Xeon).", "HSE06 single point, 4 runs (164 atoms): 403 to 654 s each on 16 vCPUs (AMD EPYC)."]}